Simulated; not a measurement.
{"formula": "Na2TlAg3Cl6", "space_group": "C2/m", "property": "band gap", "method": {"name": "HSE06, without phonons or spin–orbit coupling, but for the values that name the coupling", "program": "dft", "known_error": "In our tests on 80 compounds of Cu or Ag, HSE06 missed the measured gap by 0.35 eV on average, and was usually too narrow."}, "notes": ["HSE06's band edges were sought on its k-mesh, at points where the ground state's bands lie at or near their edges, and where its own levels pointed to a narrower gap. So a place that symmetry doesn't fix is usually taken from those bands, and is only rough.", "The change that spin–orbit coupling makes to the gap is from HSE06 made self-consistent with it.", "In our tests on five halides of Tl or Pb, HSE06's gap with the coupling was 0.4 to 1.0 eV narrower than the measured one.", "Coordinates of k are in the reciprocal axes of the conventional cell."], "values": {"band_gap_eV": 3.5, "gap_type": "indirect", "valence_top_at": "near k = (1, 0.22, −0.5)", "conduction_bottom_at": "near k = (0.63, 0, −0.13)", "least_direct_gap_eV": 3.95, "least_direct_gap_at": "near k = (0.94, 0.12, −0.49)", "band_gap_with_spin_orbit_eV": 3.38, "least_direct_gap_with_spin_orbit_eV": 3.82}, "structure": {"cell": {"a": 17.184, "b": 4.016, "c": 8.124, "beta": 101.51}, "sites": [["Na", "4i", 0.3303, 0, 0.6593], ["Tl", "2a", 0, 0, 0], ["Ag", "2c", 0, 0, 0.5], ["Ag", "4i", 0.3378, 0, 0.169], ["Cl", "4i", 0.1663, 0, 0.5824], ["Cl", "4i", 0.1802, 0, 0.0954], ["Cl", "4i", 0.4974, 0, 0.2802]], "relaxed_in": "r²SCAN+rVV10", "starting_structure": "a calculated one from the Alexandria database"}, "ground_state": {"method": "r²SCAN+rVV10", "program": "dft", "energy_above_hull_meV_per_atom": 41, "band_gap_eV": 2.73, "band_gap_with_spin_orbit_eV": 2.64, "magnetic_order": "none"}, "run_times": {"this_property": ["HSE06 single point with band energies, 2 runs (12 atoms): 7 s (15 k-points, bands at 4 k-points) and 26 s (36 k-points, bands at 7 k-points) on 16 vCPUs.", "HSE06+SOC single point with band energies (12 atoms, 15 k-points, bands at 4 k-points): 1.8 min on 16 vCPUs (Intel Xeon).", "Together these used 38 vCPU-minutes."]}}